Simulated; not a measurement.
{"formula": "C6H6AgN3O5", "space_group": "P-1", "property": "band gap", "method": {"name": "HSE06, without phonons or spin–orbit coupling, but for the values that name the coupling", "program": "dft", "known_error": ""}, "notes": ["Coordinates of k are in the reciprocal axes of the conventional cell."], "values": {"band_gap_eV": 3.14, "gap_type": "indirect", "valence_top_at": "zone-boundary point k = (0, 0.5, 0)", "conduction_bottom_at": "zone-boundary point k = (0.5, 0.5, 0.5)", "least_direct_gap_eV": 3.24, "least_direct_gap_at": "zone-boundary point k = (0.5, 0.5, 0.5)", "band_gap_with_spin_orbit_eV": 3.11}, "structure": {"cell": {"a": 3.407, "b": 10.457, "c": 11.298, "alpha": 80.94, "beta": 86.51, "gamma": 85.05}, "sites": [["Ag", "2i", 0.0217, 0.415, 0.1082], ["C", "2i", 0.0357, 0.0238, 0.7062], ["C", "2i", 0.0888, 1.004, 0.1758], ["C", "2i", 0.2065, 0.7525, 0.3053], ["C", "2i", 0.2717, 0.9019, 0.1216], ["C", "2i", 0.3393, 0.7775, 0.1828], ["C", "2i", 0.4467, 0.3241, 0.8814], ["O", "2i", 0.1155, 0.3638, 0.3787], ["O", "2i", 0.3384, 0.2885, 0.989], ["O", "2i", 0.3862, 0.4366, 0.8217], ["O", "2i", 0.4294, 0.1762, 0.4378], ["O", "2i", 0.4552, 0.26, 0.2497], ["N", "2i", 0.0208, 0.8545, 0.3536], ["N", "2i", 0.2497, 0.6394, 0.3768], ["N", "2i", 0.3328, 0.2677, 0.3547], ["H", "2i", 0.0469, 0.1021, 0.1284], ["H", "2i", 0.1051, 0.1641, 0.5599], ["H", "2i", 0.1216, 0.63, 0.4612], ["H", "2i", 0.1908, 0.9535, 0.6557], ["H", "2i", 0.3505, 0.5608, 0.3383], ["H", "2i", 0.3689, 0.9161, 0.0279]], "relaxed_in": "r²SCAN+rVV10", "starting_structure": "a measured one from the Crystallography Open Database"}, "ground_state": {"method": "r²SCAN+rVV10", "program": "dft", "energy_above_hull_meV_per_atom": 344, "band_gap_eV": 2.01, "magnetic_order": "none"}, "notes_on_the_results": {"notes": ["The gap with spin–orbit coupling is HSE06's, less the 0.03 eV that the coupling takes from the gap in r²SCAN on this structure."]}, "run_times": {"this_property": ["HSE06 single point with band energies (42 atoms, 24 k-points, bands at 4 k-points): 50 s on 16 vCPUs (AMD EPYC).", "r²SCAN single point, 2 runs (42 atoms): 11 s (24 k-points) and 21 s (108 k-points) on 16 vCPUs (AMD EPYC).", "r²SCAN single point with band energies, 2 runs (42 atoms, 24 k-points): 15 s (bands at 45 k-points) and 17 s (bands at 100 k-points) on 16 vCPUs (AMD EPYC).", "r²SCAN+SOC single point with band energies (42 atoms, 24 k-points, with a search for the band edges over many further k-points): 28 s on 16 vCPUs (AMD EPYC).", "Together these used 38 vCPU-minutes.", "Of these, the runs added for a study of the band edges with spin–orbit coupling (methods run: r²SCAN, r²SCAN+SOC) used 25 vCPU-minutes.", "A calculation may also rest on runs that weren't added for it."]}}